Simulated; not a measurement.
{"formula": "Rb2PbF6", "space_group": "P-3m1", "property": "elastic stiffness", "method": {"name": "r²SCAN, from the stresses under strains of about 1% with the atoms relaxed, at 0 K", "program": "dft", "known_error": "In our tests of r²SCAN on semiconductors and insulators without moments, the bulk modulus was typically 6% from the measured one (167 crystals), and the shear modulus 4%, mostly too high (57)."}, "notes": ["The constants are the independent ones, in Voigt's notation, with x along a and y in the plane of a and b.", "The first three moduli are a polycrystal's, as Hill's means of Reuss's and Voigt's bounds, and they give the sound speeds and the Debye temperature. The hydrostatic bulk modulus is a single crystal's, in the limit of zero pressure. The minimum conductivity is Cahill's estimate of what vibrations alone would carry in the same solid fully disordered, at high temperature, and isn't the crystal's.", "An elastically stable crystal can still have unstable vibrations.", "The values leave out spin–orbit coupling.", "The remaining notes are on the crystal's structure and ground state.", "The gap of a halide in r²SCAN is typically 25 to 35% too narrow, by our tests."], "caution": "The crystal's structure or ground state is in some doubt; see the notes after the results.", "structure": {"cell": {"a": 6.173, "c": 4.767}, "sites": [["Rb", "2d", "1/3", "2/3", 0.2922], ["Pb", "1a", 0, 0, 0], ["F", "6i", 0.1641, 0.8359, 0.7667]], "relaxed_in": "r²SCAN", "starting_structure": "a calculated one, made by putting other elements into a structure from the Materials Project or the Crystallography Open Database and relaxing it with the learned potential PET-OMat"}, "values": {"bulk_modulus_GPa": 27.6, "shear_modulus_GPa": 14.3, "young_modulus_GPa": 36.6, "poisson_ratio": 0.28, "elastically_stable": true, "elastic_constants_GPa": {"C11": 48.7, "C12": 19.5, "C13": 18.7, "C33": 39.1, "C44": 15.6, "C14": -1.8}, "density_g_per_cm3": 5.2, "hydrostatic_bulk_modulus_GPa": 27.4, "bulk_modulus_bounds_GPa": [27.4, 27.8], "shear_modulus_bounds_GPa": [14.2, 14.5], "universal_anisotropy_index": 0.12, "bulk_over_shear_modulus": 1.93, "young_moduli_along_x_y_z_GPa": [36.6, 36.6, 28.8], "linear_compressibilities_along_x_y_z_per_TPa": [10.4, 10.4, 15.7], "longitudinal_sound_speed_km_per_s": 3.0, "transverse_sound_speed_km_per_s": 1.66, "mean_sound_speed_km_per_s": 1.85, "debye_temperature_K": 212, "minimum_lattice_thermal_conductivity_W_per_m_K": 0.52}, "ground_state": {"method": "r²SCAN", "program": "dft", "energy_above_hull_meV_per_atom": 0, "magnetic_order": "none"}, "notes_on_the_results": {"notes": ["The remaining notes are on the crystal's structure and ground state.", "Learned potentials relaxed some other structures of this formula and put them higher, and DFT didn't calculate them, so one may still be lower."]}, "run_times": {"this_property": ["r²SCAN relaxation in a fixed cell for the elastic constants, 4 runs (9 atoms, 150 k-points): from 8 s to 13 s (both of those: 3 steps) on 16 vCPUs (Intel Xeon), summing to 44 s.", "r²SCAN relaxation in a fixed cell for the elastic constants (9 atoms, 150 k-points, 1 step): 11 s on 4 vCPUs (Intel Xeon).", "Together these used 12 vCPU-minutes."]}}